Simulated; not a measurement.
{"formula": "PdTe2", "space_group": "Cmce", "property": "Bader charges", "method": {"name": "r²SCAN+rVV10, with Bader's analysis of the density", "program": "our DFT code", "known_error": "In our tests on over 100 crystals, our DFT code's and VASP's mean charges of an element differed by 0.01 e in the median, and by about 0.3 e at most, in perchlorates, where our DFT code's match a calculation with all the electrons."}, "notes": ["A Bader charge is not an oxidation state: in a salt it's usually smaller, and in an alloy it also counts how the atoms share the space.", "Our own script averages the atoms' charges, and gives any maximum of the density on a bond between two like atoms of a non-metal or metalloid to those atoms.", "Electrons between the atoms, as in an electride, count as an atom's unless the density has a maximum there.", "The values leave out spin–orbit coupling."], "values": {"mean_charges_e": {"Pd": -0.16, "Te": 0.08}, "mean_basin_volumes_Å3": {"Pd": 18.0, "Te": 29.6}}, "structure": {"cell": {"a": 4.021, "b": 6.96, "c": 11.028}, "sites": [["Pd", "4a", 0, 0, 0], ["Te", "8f", 0, 0.1714, 0.3744]], "relaxed_in": "r²SCAN+rVV10", "starting_structure": "a calculated one from the Alexandria database"}, "ground_state": {"method": "r²SCAN+rVV10", "program": "our DFT code", "energy_above_hull_meV_per_atom": 37, "magnetic_order": "none"}, "notes_on_the_results": {"notes": ["The remaining notes are on the crystal's structure and ground state.", "The crystal lies 37 meV per atom above another structure of this formula, a measured one (COD 2004955) in space group P-3m1."]}, "run_times": {"this_property": ["Our DFT code, r²SCAN+rVV10 single point with Bader charges (6 atoms, 576 k-points): 28 s on 4 vCPUs (AMD EPYC)."]}}